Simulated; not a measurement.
{"formula": "ScInSe3", "space_group": "Cmc2_1", "property": "effective masses", "method": {"name": "r²SCAN+rVV10 without spin–orbit coupling or phonons, as the bare bands' conductivity masses, averaged over each edge's carriers at 300 K", "program": "The DFT code and BoltzTraP2 26.3.1", "known_error": "In our tests against HSE06 with spin–orbit coupling, r²SCAN's mean masses were 8% off for the electrons of 12 semiconductors and 13% off for the holes of nine, which were mostly too light."}, "notes": ["The layers lie in the ac plane.", "A carrier's mass is the harmonic mean over directions.", "The distance to the next band is the least at one k-point, among the states within 0.1 eV of the edge.", "Spin–orbit coupling on its heavy atoms can change the masses markedly.", "Values are capped at 50 mₑ. A heavier mass is only rough, and the interpolation's noise can make it far too light.", "Coordinates of k are in the reciprocal axes of the conventional cell."], "caution": "The crystal's structure or ground state is in some doubt; see the notes after the results.", "structure": {"cell": {"a": 3.884, "b": 19.191, "c": 6.852}, "sites": [["Sc", "4a", 0, 0.1662, 0], ["In", "4a", 0, 0.3608, 0.0144], ["Se", "4a", 0, 0.0838, 0.3145], ["Se", "4a", 0, 0.2454, 0.6566], ["Se", "4a", 0, 0.4135, 0.3617]], "relaxed_in": "r²SCAN+rVV10", "starting_structure": "a calculated one from the Alexandria database"}, "values": {"electron_mass_mₑ": 0.5, "electron_masses_by_direction_mₑ": {"along c": 0.25, "along a": 0.51, "along b": "over 50"}, "electron_mass_within_layers_mₑ": 0.33, "electron_density_of_states_mass_mₑ": 2.2, "effective_density_of_conduction_states_at_300_K_per_cm3": 8.3e+19, "conduction_bottom_at": "zone-boundary point k = (0.5, 0.5, 0.5)", "distance_to_the_next_conduction_band_eV": 0.0, "hole_mass_mₑ": 0.63, "hole_masses_by_direction_mₑ": {"along b": 0.27, "along c": 1.9, "along a": 2.0}, "hole_mass_within_layers_mₑ": 1.9, "hole_density_of_states_mass_mₑ": 1.3, "effective_density_of_valence_states_at_300_K_per_cm3": 3.5e+19, "valence_top_at": "Γ", "distance_to_the_next_valence_band_eV": 0.16}, "ground_state": {"method": "r²SCAN+rVV10", "program": "dft", "energy_above_hull_meV_per_atom": 62, "magnetic_order": "none"}, "notes_on_the_results": {"notes": ["Electrons, whose edge lies at the zone-boundary point k = (0.5, 0.5, 0.5): 0.25 mₑ along c, 0.51 along a and 65 along b, with a harmonic mean of 0.50. Within the layers the mass runs from 0.25 mₑ along c to 0.51 along a, with a harmonic mean of 0.33. Their density-of-states mass, with all bands and valleys, is 2.22 mₑ. Two bands meet at the edge.", "The remaining notes are on the crystal's structure and ground state.", "At its size, the gap in r²SCAN+rVV10 is typically 20 to 40% too narrow, by our tests, and can be under half the real one."]}, "run_times": {"this_property": ["r²SCAN+rVV10 single point with band energies, 6 runs (10 atoms, 135 k-points): from 12 s (bands at 51 k-points) to 25 s (bands at 320 k-points) on 16 vCPUs (AMD EPYC), summing to 2.0 min.", "r²SCAN+rVV10 single point with band energies (10 atoms, 135 k-points, bands at 1 k-point): 14 s on 4 vCPUs (AMD EPYC).", "BoltzTraP2, band interpolation and Boltzmann transport (10 atoms, 5 bands, 727 irreducible k-points): 18 s on 4 vCPUs (AMD EPYC).", "Together these used 34 vCPU-minutes."]}}